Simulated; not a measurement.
{"formula": "Ca5LaTe6", "space_group": "C2/m", "property": "orbital make-up of the electronic states", "method": {"name": "r²SCAN+rVV10, with Löwdin's projections of the states", "program": "our DFT code", "known_error": "In our tests on 61 crystals, our DFT code and VASP agreed within 0.05 eV on a centre and 1 point on a share nine times in ten, but another choice of orbitals often changes a share by 10 to 60% of itself, and typically moves a centre by 0.1 eV, or by 0.3 for an early metal's d and 0.7 for a metal's p."}, "notes": ["Our DFT code projects the states on free atoms' orbitals, made orthogonal by Löwdin's method, and our own script averages over energy, so counts and shares are approximate.", "A shell's centre is the mean energy of the middle 80% of its filled states, over all its element's atoms, and its marks are the means around their 10% and 90% points. Its count includes its share of the bonds, so a formally empty shell has one too.", "Energies are from the Fermi level, and states are counted down to −12 eV, or −17 for La 5d, Te 5s and Te 5p. A shell may have gaps between its marks, so its centre is a mean and needn't be a level. Weight in a distant band can pull a mark far out, and the centre too.", "Densities of states are of both spins, and are converged to about 5%, except beside narrow peaks and in dips. Those at the Fermi level are averaged over about 0.1 eV, so beside a steep edge they take in its tail.", "The rest of the states lies in shells that aren't named, such as most elements' outer s, or in no orbital, as between the atoms. Most metals' empty p shells aren't projected on, so their neighbours' counts and shares take in part of that weight.", "The empty d shell of Ca is projected on for the shares, and not for the counts.", "The d shells of Ca and La are wide enough to take in part of the neighbours' states, so their weight in the filled states and at the Fermi level can be too high.", "The f shell of La is empty in the free atom, so its count is mixed in from other states, and its weight in the filled states and at the Fermi level depends much on the projection.", "These states are calculated without spin–orbit coupling, which would split Te 5p."], "values": {"filled_shells": {"La 5d": {"electrons_per_atom": 2.1, "centre_eV": null, "lower_mark_eV": null, "upper_mark_eV": -0.2}, "La 4f": {"electrons_per_atom": 0.2, "centre_eV": -3.11, "lower_mark_eV": -4.2, "upper_mark_eV": -1.0}, "Te 5s": {"electrons_per_atom": 1.8, "centre_eV": -12.27, "lower_mark_eV": -12.6, "upper_mark_eV": -12.1}, "Te 5p": {"electrons_per_atom": 5.2, "centre_eV": -3.86, "lower_mark_eV": -5.0, "upper_mark_eV": -3.0}}, "states_at_the_fermi_level_per_eV_per_atom": 0.24, "mean_states_per_eV_per_atom_in_ranges_from_the_fermi_level": {"−1.5 to 0 eV": 0.056, "−0.3 to 0 eV": 0.19, "0 to 0.3 eV": 0.33, "0 to 1.5 eV": 1.11}, "shares_at_the_fermi_level_percent": {"Ca 3d": 50, "La 5d": 34, "Te 5p": 5, "La 4f": 4, "the rest": 7}, "states_at_the_fermi_level_per_eV_per_atom_of_its_element": {"Ca 3d": 0.29, "La 5d": 0.99, "La 4f": 0.11, "Te 5s": 0.001, "Te 5p": 0.027}}, "structure": {"cell": {"a": 7.792, "b": 13.479, "c": 7.789, "beta": 109.45}, "sites": [["Ca", "2a", 0, 0, 0], ["Ca", "4g", 0, 0.3346, 0], ["Ca", "4h", 0, 0.167, 0.5], ["La", "2d", 0, 0.5, 0.5], ["Te", "4i", 0.2464, 0, 0.7523], ["Te", "8j", 0.2468, 0.1687, 0.2471]], "relaxed_in": "r²SCAN+rVV10", "starting_structure": "a calculated one from the Alexandria database"}, "ground_state": {"method": "r²SCAN+rVV10", "program": "our DFT code", "energy_above_hull_meV_per_atom": 29, "magnetic_order": "none"}, "notes_on_the_results": {"notes": ["Part of La 5d lies far down, among the s bands, which pull its lower mark down to −9.9 eV, and can pull its centre too, which comes out at −3.92 eV, so neither is given as a value.", "Within 1.5 eV of the Fermi level the density of states, per eV and atom and averaged over about 0.1 eV, is highest (4.69) at +0.95 eV. It stays above half of that from +0.83 to +1.08 eV. Unaveraged, it is under 0.002, as in a gap or a very light band, from about −2.29 to −0.59 eV.", "The remaining notes are on the crystal's structure and ground state.", "The ground state's Fermi level lies about 0.6 eV above a gap of about 1.6 eV, with 1 electron between them for every 12 atoms."]}, "run_times": {"this_property": ["Our DFT code, r²SCAN+rVV10 single point with density of states, 2 runs (12 atoms, 180 k-points, 900-point k-mesh for the density of states): 61 to 63 s each on 16 vCPUs (AMD EPYC).", "Of these, the runs added for the analysis of the shells (methods run: r²SCAN+rVV10) used 16 vCPU-minutes.", "Of these, the runs added for the analysis of the Fermi level (methods run: r²SCAN+rVV10) used 17 vCPU-minutes.", "A calculation may also rest on runs that weren't added for it."]}}